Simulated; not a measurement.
{"formula": "Sc2RuC2", "space_group": "P4/mbm", "property": "electric field gradients and quadrupole couplings", "method": {"name": "r²SCAN", "program": "dft", "known_error": "In our tests on 74 crystals, 83 quadrupole couplings of various elements lay typically 10% from the measured ones, and within 25% four times in five, though small ones can be far off."}, "notes": ["The gradients are for atoms at rest. Vzz is the tensor's principal value of largest size. A coupling is the size of eQVzz/h, for the isotope's tabulated quadrupole moment Q (Stone, IAEA, INDC(NDS)-0833, 2021)."], "caution": "Some of these results are doubtful; see the notes after them.", "values": {"sites": {"Sc": {"Vzz_1e21_V_per_m2": -1.4, "asymmetry": 0.26, "Vzz_axis": "at right angles to c", "isotope": "45Sc", "quadrupole_coupling_size_MHz": 7.45, "highest_NQR_line_MHz": 1.59}, "Ru": {"Vzz_1e21_V_per_m2": null}, "C": {"Vzz_1e21_V_per_m2": -1.57, "asymmetry": 0.81}}}, "structure": {"cell": {"a": 5.779, "c": 3.415}, "sites": [["Sc", "4g", 0.1814, 0.6814, 0], ["Ru", "2b", 0, 0, 0.5], ["C", "4h", 0.4015, 0.9015, 0.5]], "relaxed_in": "r²SCAN", "starting_structure": "a calculated one from the Alexandria database"}, "ground_state": {"method": "r²SCAN", "program": "dft", "energy_above_hull_meV_per_atom": 72, "magnetic_order": "none"}, "notes_on_the_results": {"notes": ["In 10²¹ V/m², Vzz comes out as −0.52 (asymmetry 0.00) at Ru. That isn't given as a value, since it changes much with the k-points.", "At C, a coarser mesh of k-points may change the gradient by up to a quarter, or by 0.04 × 10²¹ V/m² where it is small.", "Where the asymmetry is near 1, Vzz's sign and axis say little."]}, "run_times": {"this_property": ["r²SCAN single point with electric field gradients (10 atoms, 3,456 k-points): 11 s on 16 vCPUs (AMD EPYC).", "r²SCAN single point with electric field gradients (10 atoms, 1,620 k-points): 20 s on 4 vCPUs (AMD EPYC).", "Together these used 4.3 vCPU-minutes."]}}